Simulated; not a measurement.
{"formula": "InAs", "space_group": "F-43m", "property": "the optical frequencies, with the atoms that move in each", "method": {"name": "lattice dynamics at Γ, starting from the crystal as relaxed in HSEsol", "program": "our DFT code", "run_in": "HSEsol", "as_run": ["Our DFT code calculated the vibrations at Γ by perturbation theory in HSEsol, for the relaxed crystal."], "in_general": "The harmonic frequencies at the zone centre of the primitive cell are calculated in the ground state's own method and magnetic order, for a metal or an insulator. They leave out the longitudinal shift, anharmonicity and the rest of the zone, so they can't show that a crystal is stable. Against 15 or more crystals' measurements, r²SCAN's and HSE06's highest frequency was typically 2 or 3% off, more if soft. Our DFT code gives the force constants, or VASP the forces on displaced atoms, from which our own scripts take them. The scripts impose the crystal's symmetry and the acoustic sum rule, and find the modes."}, "notes": ["Our DFT code calculated the vibrations at Γ by perturbation theory in HSEsol, for the relaxed crystal."], "values": {"lowest_optical_vibration_at_Γ_in_cm⁻¹": 219, "highest_vibration_at_Γ_without_the_longitudinal_shift_in_cm⁻¹": 219}, "structure": {"cell": {"a": 6.048}, "sites": [["In", "4a", 0, 0, 0], ["As", "4c", 0.25, 0.25, 0.25]], "relaxed_in": "HSEsol", "starting_structure": "a measured one from the Crystallography Open Database"}, "notes_on_the_results": {"notes": ["Optical vibrations at Γ in cm⁻¹: 219 (×3). Its kinetic energy is 61% As and 39% In. In a polar crystal these are the transverse frequencies.", "Each element's frequency in cm⁻¹, if one of its atoms moved in every primitive cell, all in step, with the other atoms held, as a root mean square over sites and directions: In 138 and As 171. The root mean square of all the frequencies at Γ, with the three acoustic ones as zero, is 155 cm⁻¹."]}, "run_times": {"this_calculation": ["Our DFT code, HSEsol DFPT Γ-point phonons with their ground state (2 atoms, 9×9×9 k-mesh): 74 s on 32 vCPUs (Intel Xeon)."]}}